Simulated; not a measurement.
{"formula": "YZrAg4", "space_group": "P4/mmm", "property": "magnetic ground state among collinear orders", "method": {"name": "r²SCAN", "program": "dft", "known_error": "On metals with no moment on V to Ni or in an f shell in our tests, it told rightly whether a magnet has a net moment or is an antiferromagnet in 4 of 7, gave moments to 7 of 18 that have no magnetic order, and made weak magnets' moments several times too large. Its competing phases and elements may have used any of our builds. Put on one zero, their energies agreed within 0.13 meV per atom in nine of ten, but about one magnetic run in fifty ended in another state."}, "notes": ["The moments are spins alone, and a site's is that within a sphere whose radius is about 0.4 of its atom's shortest bond.", "r²SCAN can give a metal moments that are too large, or that the real one lacks, and can choose the wrong order."], "caution": "Some of these results are doubtful; see the notes after them.", "values": {"magnetic_order": "antiferromagnetic", "kind_of_order_is_decided_in_this_method": false, "net_moment_μB_per_formula_unit": 0.0, "site_moments_μB": {"Zr": [0.29, -0.29]}, "list_of_orders": [{"order": "the ground state's order (spins opposed in none of the Zr–Zr pairs at 3.62 Å and all at 9.15 Å)", "energy_meV_per_magnetic_atom": -3.1}, {"order": "parallel spins", "energy_meV_per_magnetic_atom": 0}, {"order": "spins opposed in half of the Zr–Zr pairs at 3.62 Å and all at 9.15 Å", "energy_meV_per_magnetic_atom": 33}, {"order": "spins opposed in half of the Zr–Zr pairs at 3.62 Å and none at 9.15 Å", "energy_meV_per_magnetic_atom": 33}]}, "structure": {"cell": {"a": 3.62, "c": 9.146}, "sites": [["Y", "1a", 0, 0, 0], ["Zr", "1d", 0.5, 0.5, 0.5], ["Ag", "2g", 0, 0, 0.3353], ["Ag", "2h", 0.5, 0.5, 0.1801]], "relaxed_in": "r²SCAN", "starting_structure": "a calculated one from the Open Quantum Materials Database"}, "ground_state": {"method": "r²SCAN", "program": "dft", "energy_above_hull_meV_per_atom": 38}, "notes_on_the_results": {"notes": ["By their coarse meshes of k-points, the list's energies can be several meV off.", "The magnetic order is undecided, since the lowest states are too close to rank with confidence. One of them has a net moment of 0.5 μB per formula unit, and the values are for another. Spins are parallel out to 8.09 Å, and opposed in all of the Zr–Zr pairs at 9.15 Å and in all at 9.84 Å. The spins form alternating (001) layers, 9.1 Å apart.", "This is the lowest state found from eight collinear starts. The list's distances and energies, per Zr, are from rougher runs with fewer k-points, on the structure relaxed from parallel spins. With the full k-points, and relaxed only where that promised a gain, this state lies 2.6 meV per Zr below parallel spins. Relaxing this order promised next to no gain, so its structure is the one to which the parallel start relaxed. The list leaves out the state without moments, which lies at +51."]}}